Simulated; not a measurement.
{"formula": "Na6W6O19(SeO3)2", "space_group": "C2", "property": "band gap", "method": {"name": "HSE06, without phonons or spin–orbit coupling, but for the values that name the coupling", "program": "dft", "known_error": "In our tests on 25 oxides of early transition metals to which it gave 2 to 4 eV, HSE06 missed the measured gap, mostly an edge of absorption, by 0.4 eV on average, and was usually too wide."}, "notes": ["HSE06's band edges were sought on its k-mesh, at points where the ground state's bands lie at or near their edges, and where its own levels pointed to a narrower gap. So a place that symmetry doesn't fix is usually taken from those bands, and is only rough.", "The change that spin–orbit coupling makes to the gap is from HSE06 made self-consistent with it.", "HSE06's band edges weren't searched for again with the coupling, so its gap with that may really be narrower.", "Coordinates of k are in the reciprocal axes of the conventional cell."], "caution": "The crystal's structure or ground state is in some doubt; see the notes after the results.", "structure": {"cell": {"a": 42.282, "b": 7.267, "c": 6.753, "beta": 98.68}, "sites": [["Na", "4c", 0.037, 0.0014, 0.3175], ["Na", "4c", 0.0372, 0.5027, 0.2725], ["Na", "4c", 0.1157, 0.5021, 0.0087], ["Na", "4c", 0.1778, 0.5, 0.7589], ["Na", "4c", 0.1824, 0.2192, 0.2553], ["Na", "4c", 0.2484, 0.4442, 0.5503], ["W", "4c", 0.0454, 0.2522, 0.8035], ["W", "4c", 0.0452, 0.7527, 0.8033], ["W", "4c", 0.1078, 0.2551, 0.5283], ["W", "4c", 0.1081, 0.74, 0.5312], ["W", "4c", 0.1814, 0.0003, 0.7279], ["W", "4c", 0.2483, 0.7272, 0.969], ["Se", "4c", 0.1143, 0.0024, 0.0032], ["Se", "4c", 0.1892, 0.6422, 0.2688], ["O", "4c", 0.0054, 0.2991, 0.7242], ["O", "4c", 0.0052, 0.7058, 0.7251], ["O", "4c", 0.0441, 0.0023, 0.7055], ["O", "4c", 0.0475, 0.1991, 0.0569], ["O", "4c", 0.0476, 0.8055, 0.057], ["O", "4c", 0.0601, 0.5022, 0.8506], ["O", "4c", 0.065, 0.2962, 0.5283], ["O", "4c", 0.065, 0.7082, 0.5332], ["O", "4c", 0.1008, 0.1883, 0.8496], ["O", "4c", 0.1014, 0.8156, 0.8521], ["O", "4c", 0.1017, 0.0005, 0.4857], ["O", "4c", 0.112, 0.6864, 0.2877], ["O", "4c", 0.1138, 0.3096, 0.2877], ["O", "4c", 0.1193, 0.4992, 0.6438], ["O", "4c", 0.1522, 0.1875, 0.6405], ["O", "4c", 0.1514, 0.8141, 0.6404], ["O", "4c", 0.1541, 0.0097, 0.9985], ["O", "4c", 0.1729, 0.5006, 0.084], ["O", "4c", 0.1948, 0.4956, 0.4629], ["O", "4c", 0.2013, 0.003, 0.521], ["O", "4c", 0.2061, 0.8023, 0.8767], ["O", "4c", 0.2092, 0.1593, 0.8936], ["O", "4c", 0.23, 0.6708, 0.2366], ["O", "4c", 0.2398, 0.2471, 0.2677], ["O", "4c", 0.2408, 0.4644, 0.9255]], "relaxed_in": "r²SCAN", "starting_structure": "a measured one from the Crystallography Open Database"}, "values": {"band_gap_eV": 3.49, "gap_type": "indirect, but nearly direct", "valence_top_at": "near k = (0.5, 0.36, −0.5)", "conduction_bottom_at": "zone-boundary point k = (1, 0, 0)", "least_direct_gap_eV": 3.51, "least_direct_gap_at": "zone-boundary point k = (1, 0, −0.5)", "band_gap_with_spin_orbit_eV": 3.38, "least_direct_gap_with_spin_orbit_eV": 3.39}, "ground_state": {"method": "r²SCAN", "program": "dft", "energy_above_hull_meV_per_atom": 0, "band_gap_eV": 2.61, "band_gap_with_spin_orbit_eV": 2.49, "magnetic_order": "none"}, "notes_on_the_results": {"notes": ["The remaining notes are on the crystal's structure and ground state.", "The ground state's band edges weren't searched for again with spin–orbit coupling, so its gap with that may be too wide."]}, "run_times": {"this_property": ["HSE06 single point with band energies, 2 runs (78 atoms, 9 k-points): 2.4 min (bands at 3 k-points) and 2.6 min (bands at 4 k-points) on 32 vCPUs (Intel Xeon).", "HSE06+SOC single point with band energies (78 atoms, 9 k-points, bands at 4 k-points): 48 min on 32 vCPUs (Intel Xeon).", "Together these used 29 vCPU-hours."]}}